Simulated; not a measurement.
{"formula": "AgHg2GaS4", "space_group": "I-42m", "property": "point defect", "of": {"defect": "Ag on Hg's site"}, "method": {"name": "DD-RSH-CAM supercell at one k-point, with the atoms held where r²SCAN left them after a search in PBEsol, and corrected for its size", "program": "VASP 6.6.1, with our DFT code for the band gap and the permittivities, and pydefect 0.10.1 for the correction", "known_error": "This sort of defect wasn't checked systematically, but donors' levels deeper than 0.1 eV were 0.4 eV from measured ones on average, and anion vacancies' 0.2 eV."}, "notes": ["Those differ slightly, which adds to the error of any difference between the runs, and can by itself fail a check.", "Charges from +3 to −3 were calculated, in a supercell of 48 atoms whose images lie 10.8 Å apart. There, at one mean-value k-point, away from Γ, VASP relaxed 22 defect structures with PBEsol, and then, with r²SCAN, the best at each charge that the defect held. A relaxation stops, often at its first step in the second functional, once it is predicted to gain under 4 meV more in the first or 8 meV in the second, and that gain is counted. One that runs out of steps may have up to 50 meV left. The size correction (after Kumagai and Oba) uses a static permittivity of 13.5 to 19.1 by axis, from our DFT code's perturbation theory with r²SCAN. That functional gives this crystal a direct gap of only 0.53 eV, so the permittivity is a rough one, from a coarse k-mesh that avoids the points of high symmetry.", "The remaining notes are on the crystal's structure and ground state.", "r²SCAN puts Cu's and Ag's filled d levels too high, so such a compound's gap is typically 0.6 to 1.1 eV too narrow, and can close."], "caution": "Some of these results are doubtful; see the notes after them.", "structure": {"cell": {"a": 5.841, "c": 11.124}, "sites": [["Ag", "2a", 0, 0, 0], ["Hg", "4d", 0, 0.5, 0.25], ["Ga", "2b", 0, 0, 0.5], ["S", "8i", 0.2304, 0.2304, 0.3856]], "relaxed_in": "r²SCAN", "starting_structure": "a calculated one, made by putting other elements into a structure from the Materials Project or the Crystallography Open Database and relaxing it with the learned potential PET-OMat"}, "values": {"stable_charges": null, "transition_levels": null}, "ground_state": {"method": "r²SCAN", "program": "our DFT code", "energy_above_hull_meV_per_atom": 18, "magnetic_order": "none"}, "notes_on_the_results": {"notes": ["VASP then ran DD-RSH-CAM on four of the defect's structures and on the perfect cell, with the atoms held. Those are the states that were stable in r²SCAN or might become so, with any other spin that lay lowest in PBEsol but that neither of the two could hold, and the hybrid hasn't tested any other charge. The valence-band top is the perfect cell's highest level, moved by r²SCAN's step from its k-point to the true top, and the gap of 1.5 eV is DD-RSH-CAM's by our DFT code. These values leave out spin–orbit coupling, which hardly changes the ground state's gap. DD-RSH-CAM's share of exact exchange falls from 100% at short range to 12% at long range, which is the inverse of the crystal's electronic permittivity, and is half way between at 0.4 Å.", "Its levels in DD-RSH-CAM aren't settled, since at a charge of +2 a carrier has a wide orbital, which in so small a cell gains up to 0.2 eV too much by exchange with itself.", "Counting from the valence-band top, the study from r²SCAN's energies, in HSE06's gap of 1.2 eV, has (+1/−1) unsettled at 0.08 eV. Not all of that study's levels are settled.", "These further numbers aren't settled. By DD-RSH-CAM's own states, at +3, +2, +1 and −1, (+2/+1) lies 0.04 eV above the valence-band top, and (+1/−1) lies 0.40 eV above the valence-band top. The energy of a hole in a wide orbital depends on the cell. At its one k-point, the perfect crystal's highest filled level lies 0.15 eV below the valence-band top, and the hole gains up to 0.22 eV by exchange with itself."]}, "run_times": {"this_property": ["Our DFT code, r²SCAN DFPT permittivity and Born charges with their ground state (8 atoms, 200 k-points, further k-points of its own for the field's response): 34 s on 16 vCPUs (AMD EPYC).", "Our DFT code, RPA@r²SCAN dielectric matrix at one q-point with its ground state (8 atoms, 4 k-points, 792 empty bands, 150 eV screening cutoff): 16 s on 16 vCPUs (AMD EPYC).", "Our DFT code, DD-RSH-CAM single point (8 atoms, 75 k-points): 45 s on 16 vCPUs (AMD EPYC).", "Our DFT code, DD-RSH-CAM's screened stand-in single point with band energies (8 atoms, 75 k-points, bands at 1 k-point): 68 s on 16 vCPUs (AMD EPYC).", "Our DFT code, HSE06 single point with band energies (8 atoms, 75 k-points, bands at 1 k-point): 32 s on 16 vCPUs (AMD EPYC).", "Our DFT code, r²SCAN single point with band energies (8 atoms, 5×5×5 k-mesh, bands at 4 k-points): 8 s on 4 vCPUs (AMD EPYC).", "Our DFT code, r²SCAN DFPT permittivity and Born charges with their ground state (8 atoms, 75 k-points): 8.0 min on 4 vCPUs (AMD EPYC).", "Our DFT code, r²SCAN DFPT Γ-point phonons with their ground state (8 atoms, 75 k-points): 7.8 min on 16 vCPUs (AMD EPYC).", "pydefect, finite-size charge corrections, 34 runs: 2 to 3 s each on 4 vCPUs, summing to 79 s.", "Its runs, timed or not, include those on the perfect crystal, and the semilocal search for the defect's structures."]}}